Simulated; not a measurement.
{"formula": "CaCO3", "space_group": "R-3c", "property": "large polarons", "method": {"name": "r²SCAN, by Fröhlich's model and Feynman's solution of it, from the band masses, the Born charges and the vibrations at Γ", "program": "dft", "known_error": "In our tests on six simple semiconductors and halides, the electrons' coupling lay within 20% of the value that follows from measurements in five (listed by Devreese, arXiv:cond-mat/0004497) and was half of it in CuCl (whose measured phonon we took from memory), and holes, edges of d or f bands and compounds of Pb, Bi or Po weren't tested."}, "notes": ["Masses are in electron masses, at the polar phonons' energy from each band edge, and α is the Fröhlich coupling. The model leaves out short-range forces, which can trap a carrier whatever its α.", "Here k is in the reciprocal vectors of the cell that is given.", "The remaining notes are on the crystal's structure and ground state.", "The gap in r²SCAN is typically 20 to 30% too narrow, by our tests."], "caution": "Some of these results are doubtful; see the notes after them.", "structure": {"cell": {"a": 5.003, "c": 16.966}, "sites": [["Ca", "6b", 0, 0, 0], ["C", "6a", 0, 0, 0.25], ["O", "18e", 0.2571, 0, 0.25]], "relaxed_in": "r²SCAN", "starting_structure": "a calculated one from the Materials Project"}, "values": {"electron_frohlich_coupling": 6.42, "electron_polaron_binding_meV": null, "electron_polaron_mass_m_e": null, "hole_frohlich_coupling": 8.87, "hole_polaron_binding_meV": null, "hole_polaron_mass_m_e": null, "mean_longitudinal_polar_phonon_meV": 50}, "ground_state": {"method": "r²SCAN", "program": "dft", "energy_above_hull_meV_per_atom": 0, "magnetic_order": "none"}, "notes_on_the_results": {"notes": ["ε∞ is 2.63 and ε₀ is 8.45, and 1/ε∞ − 1/ε₀, as a mean over directions, is 0.264. The longitudinal polar modes that screen most lie between 15 and 191 meV. One mean stands for them only roughly.", "Electrons, at a point near k = (0, 0, 1.07): the conductivity mass is 1.9, and α uses ⟨√m⟩² = 1.9. Summed over the polar modes, α is 6.42, and with a mean phonon of 50 meV the length √(ħ/2mω) is 6.4 Å. The polaron is bound by 367 meV, and its mass is 17. The polaron's binding and mass count as no value, since so strongly coupled a carrier may well trap itself and hop, which a large polaron's model doesn't describe. Another valley at a point near k = (0, 0.28, 0.85), 0.09 eV further from the gap, is left out.", "Holes, at the zone-boundary point k = (0, 0.5, 1): the conductivity mass is 2.8, and α uses ⟨√m⟩² = 3.5. Summed over the polar modes, α is 8.87, and with a mean phonon of 50 meV the length √(ħ/2mω) is 4.7 Å. The polaron is bound by 559 meV, and its mass is 490. With the band's anisotropy, the coupling is taken to add to the polaron's mass as α = 10.89 would in a round band. By direction and band, the masses run from about 1.3 to 7.5 or more, so one mass stands for them only roughly. The polaron's binding and mass count as no value, since so strongly coupled a carrier may well trap itself and hop, which a large polaron's model doesn't describe.", "The remaining notes are on the crystal's structure and ground state.", "The crystal's relaxation began in space group P2_1/c with 20 atoms in the primitive cell, and ended within 0.03 Å of the higher symmetry of space group R-3c."]}, "run_times": {"this_property": ["r²SCAN DFPT Γ-point phonons, permittivity and Born charges with their ground state (10 atoms, 108 k-points, further k-points of its own for the field's response): 12 s on 16 vCPUs (AMD EPYC).", "r²SCAN single point with band energies, 6 runs (10 atoms, 108 k-points): from 4 s (bands at 11 k-points) to 13 s (bands at 105 k-points) on 4 vCPUs (AMD EPYC), summing to 45 s.", "Together these used 6.2 vCPU-minutes."]}}